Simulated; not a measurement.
{"formula": "Pd5SnSb", "space_group": "P4/mmm", "property": "orbital make-up of the electronic states", "method": {"name": "r²SCAN, with Löwdin's projections of the states", "program": "our DFT code", "known_error": "In our tests on 61 crystals, our DFT code and VASP agreed within 0.05 eV on a centre and 1 point on a share nine times in ten, but another choice of orbitals often changes a share by 10 to 60% of itself, and typically moves a centre by 0.1 eV, or by 0.3 for an early metal's d and 0.7 for a metal's p."}, "notes": ["Our DFT code projects the states on free atoms' orbitals, made orthogonal by Löwdin's method, and our own script averages over energy, so counts and shares are approximate.", "A shell's centre is the mean energy of the middle 80% of its filled states, over all its element's atoms, and its marks are the means around their 10% and 90% points. Its count includes its share of the bonds, so a formally empty shell has one too.", "Energies are from the Fermi level, and states are counted down to −12 eV, or −17 for Sn 5s, Sn 5p, Sb 5s and Sb 5p. A shell may have gaps between its marks, so its centre is a mean and needn't be a level. Weight in a distant band can pull a mark far out, and the centre too.", "Densities of states are of both spins, and are converged to about 5%, except beside narrow peaks and in dips. Those at the Fermi level are averaged over about 0.1 eV, so beside a steep edge they take in its tail.", "The rest of the states lies in shells that aren't named, such as most elements' outer s, or in no orbital, as between the atoms. Most metals' empty p shells aren't projected on, so their neighbours' counts and shares take in part of that weight.", "These states are calculated without spin–orbit coupling, which would split Sb 5p and Sn 5p."], "values": {"filled_shells": {"Pd 4d": {"electrons_per_atom": 9.4, "centre_eV": -3.34, "lower_mark_eV": -5.2, "upper_mark_eV": -1.7}, "Sn 5s": {"electrons_per_atom": 1.4, "centre_eV": -8.17, "lower_mark_eV": -9.7, "upper_mark_eV": -1.6}, "Sn 5p": {"electrons_per_atom": 2.5, "centre_eV": -4.35, "lower_mark_eV": -6.2, "upper_mark_eV": -0.9}, "Sb 5s": {"electrons_per_atom": 1.5, "centre_eV": -10.62, "lower_mark_eV": -11.5, "upper_mark_eV": -4.4}, "Sb 5p": {"electrons_per_atom": 3.3, "centre_eV": -4.39, "lower_mark_eV": -6.3, "upper_mark_eV": -1.2}}, "states_at_the_fermi_level_per_eV_per_atom": 0.39, "mean_states_per_eV_per_atom_in_ranges_from_the_fermi_level": {"−1.5 to 0 eV": 0.4, "−0.3 to 0 eV": 0.29, "0 to 0.3 eV": 0.56, "0 to 1.5 eV": 0.43}, "shares_at_the_fermi_level_percent": {"Pd 4d": 50, "Sn 5p": 21, "Sb 5p": 12, "Sb 5s": 3, "Sn 5s": 1, "the rest": 12}, "states_at_the_fermi_level_per_eV_per_atom_of_its_element": {"Pd 4d": 0.27, "Sn 5s": 0.032, "Sn 5p": 0.56, "Sb 5s": 0.092, "Sb 5p": 0.34}}, "structure": {"cell": {"a": 4.051, "c": 7.4}, "sites": [["Pd", "1a", 0, 0, 0], ["Pd", "4i", 0, 0.5, 0.2671], ["Sn", "1c", 0.5, 0.5, 0], ["Sb", "1b", 0, 0, 0.5]], "relaxed_in": "r²SCAN", "starting_structure": "a calculated one from the Alexandria database"}, "ground_state": {"method": "r²SCAN", "program": "our DFT code", "energy_above_hull_meV_per_atom": 10, "magnetic_order": "none"}, "notes_on_the_results": {"notes": ["Within 1.5 eV of the Fermi level the density of states, per eV and atom and averaged over about 0.1 eV, is highest (1.27) at the lower end of that range. Within 1.5 eV of the Fermi level it is lowest (0.16) at −0.70 eV."]}, "run_times": {"this_property": ["Our DFT code, r²SCAN single point with density of states (7 atoms, 405 k-points, 2,304-point k-mesh for the density of states): 40 s on 4 vCPUs (AMD EPYC)."]}}